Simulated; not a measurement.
{"material": "amorphous Ge₂₅Se₄₆S₂₉", "family": "infrared chalcogenide glasses", "design": {"base": "Se", "second": "S", "second_percent": 29, "third": "Ge", "third_percent": 25, "fourth": null, "fourth_percent": 0}, "nominal_atomic_percent": {"Ge": 25.0, "S": 29.0, "Se": 46.0}, "method": "One cell of this glass, which learned potentials quenched from the melt and DFT then relaxed. One cell's values scatter about the glass's. The melts were cooled under a load, which was chosen to bring six trial glasses near their measured densities. So fast a quench leaves more disorder than a real glass has, and the composition may really crystallise or unmix. VASP then calculated the cells in r²SCAN+rVV10 at one k-point, without spin. A cell counts as relaxed if no force is over 0.15 eV/Å. A learned potential proposes how the ions follow a strain or a field, and directions in which it slides are pinned. That can leave one cell's modulus a fifth too high. The moduli are Voigt's averages, an upper bound. Neighbours are counted within 0.4 Å of the sum of their covalent radii but not across four-membered rings, and their means are over the atoms. The mean bond length averages each kind of bond's median. The formation energy is from the elements' crystals and molecules, whose runs had their own cutoff and k-meshes, with no correction. The electrons' responses are plain r²SCAN's. The spectrum is of independent electrons on a finer mesh, with the empty bands raised by HSE06's shift. Tauc's line is fitted where α is 100,000 to 400,000 per cm. The index is at 1550 nm, from that spectrum alone. The index leaves out the defects' absorption, below the Tauc gap or under 0.25 eV in r²SCAN. A nearly gapless cell's index can be a fifth from the others'.", "check_against_measurements": {"summary": "Against measurements on chalcogenide films and glasses, this method's mean error, and its root-mean-square error in a change, were: density 3% low and 4% (32 cases, and 1 with no value); Young's modulus 14% low and 20% (32 cases); index 7% high and 11% (18 cases); dielectric constant κ 4% high and 24% (8 cases, and 2 with no value); Tauc gap 22% low and 29% (27 cases). Over amorphous materials of all sorts, they were 1% high and 2% for 50 bond lengths, and 1% high and 13% for 53 coordination numbers. Between like materials the Tauc gap did no better than predicting no change. There were too few cases to judge dielectric constant κ. No formation energy or thermal conductivity was compared.", "properties": {"density": {"bar": "met", "least_change_taken_as_resolved": "10%"}, "Young's modulus": {"bar": "missed, with an error in a change of 20%, against a bar of 13% and 44% for predicting no change", "least_change_taken_as_resolved": "22%"}, "refractive index": {"bar": "missed, with an error in a change of 11%, against a bar of 3.5% and 22% for predicting no change", "least_change_taken_as_resolved": "13%"}, "mean bond length": {"bar": "missed, with an error in a change of 2.7% among films, against a bar of 2% and 22% for predicting no change", "least_change_taken_as_resolved": "4%"}, "mean coordination number": {"bar": "missed, with an error in a change of 13% (15% among films), against a bar of 10% and 69% for predicting no change", "least_change_taken_as_resolved": "17%"}}, "failed": {"Tauc gap, between like materials": "an error in a change of 29%, against a bar of 9% and 24% for predicting no change"}}, "atoms_in_the_cell": {"Ge": 25, "S": 29, "Se": 46}, "density_g_per_cm3": 3.547, "youngs_modulus_gpa": 12.628, "mean_coordination": 2.5, "mean_bond_length_angstrom": 2.309, "formation_energy_ev_per_atom": -0.158, "static_dielectric_constant": 6.527, "refractive_index": 2.263, "tauc_gap_ev": 1.921, "bulk_modulus_gpa": 9.546, "shear_modulus_gpa": 4.935, "electronic_dielectric_constant": 5.145, "hse06_gap_between_levels_at_gamma_ev": 2.431, "failures": [], "structure_from_the_learned_potential": {"cubic_cell_side_angstrom": 14.327, "positions_angstrom": {"Ge": [[6.066, 12.987, 0.552], [1.901, 11.93, 7.976], [12.156, 6.384, 10.827], [1.522, 12.606, 5.076], [13.209, 8.5, 13.619], [1.394, 7.116, 5.575], [3.208, 1.217, 3.324], [2.907, 4.682, 7.318], [9.408, 2.208, 7.565], [10.185, 5.631, 12.981], [7.163, 1.558, 2.442], [12.926, 0.005, 1.222], [9.171, 10.403, 8.581], [12.705, 2.802, 2.011], [9.297, 9.115, 5.506], [7.359, 10.341, 2.499], [9.301, 3.365, 1.362], [1.93, 3.713, 1.447], [12.294, 3.719, 8.618], [14.302, 11.362, 1.727], [4.755, 9.889, 1.496], [4.63, 12.678, 9.609], [6.63, 2.703, 9.389], [5.287, 5.28, 11.458], [8.008, 13.794, 9.002]], "S": [[7.711, 12.5, 2.006], [3.399, 8.973, 12.961], [11.072, 9.669, 9.52], [8.496, 11.894, 10.103], [9.668, 14.311, 7.596], [6.636, 12.485, 12.755], [1.147, 4.94, 5.975], [7.419, 8.223, 6.311], [0.604, 13.406, 1.122], [12.194, 11.477, 2.454], [1.304, 7.524, 3.372], [12.601, 5.928, 8.693], [3.409, 7.836, 6.27], [5.477, 9.933, 3.636], [6.377, 0.649, 4.376], [11.021, 7.741, 5.849], [12.449, 0.931, 3.199], [9.964, 6.789, 11.073], [12.905, 1.862, 14.312], [4.798, 13.926, 3.655], [2.544, 3.059, 12.402], [2.449, 1.572, 1.239], [7.258, 2.693, 7.257], [6.05, 6.66, 13.075], [11.132, 4.378, 2.121], [10.329, 3.072, 9.425], [6.764, 9.468, 0.566], [3.263, 11.759, 6.211], [2.64, 13.619, 9.233]], "Se": [[0.263, 10.395, 13.896], [4.835, 13.463, 11.849], [10.009, 7.186, 0.462], [13.671, 6.605, 0.661], [13.745, 8.078, 11.317], [8.704, 3.838, 13.412], [14.221, 12.433, 6.843], [2.059, 5.483, 9.381], [12.211, 11.508, 9.363], [7.814, 1.104, 10.698], [1.58, 4.631, 13.599], [14.162, 2.917, 9.831], [3.555, 2.397, 7.295], [1.388, 0.605, 4.715], [12.307, 4.673, 12.448], [4.644, 6.01, 6.391], [7.852, 8.38, 8.483], [13.913, 0.644, 9.346], [3.342, 8.177, 0.648], [13.496, 7.729, 2.73], [5.788, 1.017, 0.592], [12.695, 9.205, 5.455], [0.052, 8.589, 6.91], [11.405, 12.57, 0.711], [0.14, 4.064, 2.946], [3.825, 4.778, 2.356], [10.382, 3.178, 5.66], [4.267, 2.383, 9.536], [9.461, 11.278, 6.411], [12.577, 2.839, 6.427], [1.402, 10.779, 3.533], [10.885, 9.115, 13.836], [11.563, 12.939, 11.19], [4.436, 10.29, 9.325], [5.483, 8.517, 12.099], [3.807, 6.733, 10.242], [3.925, 12.024, 0.905], [4.722, 3.259, 12.631], [4.155, 3.271, 4.137], [9.353, 1.04, 1.734], [9.341, 9.276, 3.168], [7.426, 3.893, 2.724], [13.7, 13.811, 11.395], [6.015, 13.434, 7.812], [2.099, 10.068, 9.451], [7.258, 4.813, 10.24]]}}, "structure_relaxed_by_dft": {"cubic_cell_side_angstrom": 14.4, "positions_angstrom": {"Ge": [[6.111, 12.961, 0.437], [1.999, 11.895, 7.986], [12.145, 6.474, 10.966], [1.561, 12.662, 5.102], [13.302, 8.493, 13.805], [1.357, 7.083, 5.663], [3.137, 1.229, 3.284], [2.944, 4.655, 7.387], [9.391, 2.252, 7.572], [10.158, 5.714, 13.122], [7.119, 1.441, 2.33], [12.983, 0.002, 1.216], [9.367, 10.468, 8.688], [12.7, 2.805, 2.019], [9.406, 9.197, 5.579], [7.423, 10.406, 2.527], [9.255, 3.342, 1.351], [1.851, 3.801, 1.511], [12.251, 3.887, 8.61], [14.399, 11.44, 1.738], [4.81, 9.892, 1.516], [4.771, 12.595, 9.559], [6.615, 2.682, 9.437], [5.37, 5.426, 11.448], [8.094, 13.867, 9.029]], "S": [[7.769, 12.545, 1.898], [3.261, 8.652, 13.183], [11.269, 9.818, 9.714], [8.647, 12.011, 10.166], [9.724, 0.033, 7.604], [6.771, 12.452, 12.748], [1.137, 4.903, 6.072], [7.511, 8.383, 6.426], [0.617, 13.5, 1.143], [12.286, 11.548, 2.456], [1.213, 7.561, 3.476], [12.567, 6.103, 8.808], [3.396, 7.806, 6.302], [5.513, 10.083, 3.661], [6.286, 0.538, 4.25], [11.126, 7.769, 5.808], [12.429, 0.917, 3.186], [9.955, 6.934, 11.248], [12.977, 1.883, 14.391], [4.687, 13.945, 3.52], [2.577, 3.268, 12.517], [2.395, 1.668, 1.209], [7.21, 2.654, 7.283], [6.28, 6.836, 12.963], [11.101, 4.372, 2.087], [10.312, 3.146, 9.421], [6.833, 9.415, 0.641], [3.336, 11.798, 6.188], [2.776, 13.565, 9.269]], "Se": [[0.348, 10.357, 14.052], [4.886, 13.258, 11.834], [10.069, 7.252, 0.558], [13.682, 6.56, 0.748], [13.813, 8.087, 11.49], [8.612, 3.958, 13.515], [14.369, 12.478, 6.905], [2.16, 5.432, 9.484], [12.313, 11.71, 9.451], [7.83, 1.09, 10.735], [1.587, 4.802, 13.751], [14.158, 3.124, 9.803], [3.579, 2.35, 7.365], [1.358, 0.591, 4.73], [12.241, 4.698, 12.526], [4.65, 5.991, 6.405], [8.162, 8.372, 8.545], [14.186, 0.823, 9.39], [3.371, 8.108, 0.902], [13.48, 7.701, 2.832], [5.748, 0.919, 0.455], [12.809, 9.208, 5.45], [0.047, 8.606, 6.981], [11.486, 12.615, 0.696], [0.035, 4.06, 3.018], [3.742, 4.816, 2.496], [10.302, 3.262, 5.649], [4.268, 2.301, 9.607], [9.74, 11.327, 6.532], [12.537, 3.147, 6.367], [1.415, 10.855, 3.552], [10.99, 9.15, 13.984], [11.678, 13.231, 11.205], [4.603, 10.248, 9.041], [5.328, 8.708, 12.34], [3.872, 6.832, 10.215], [3.966, 11.943, 0.714], [4.754, 3.478, 12.726], [4.054, 3.234, 4.221], [9.335, 0.995, 1.592], [9.446, 9.453, 3.24], [7.375, 3.763, 2.75], [13.828, 14.082, 11.421], [6.141, 13.43, 7.793], [2.298, 9.98, 9.394], [7.305, 4.801, 10.239]]}}, "run_times": ["melt and quench on a learned NEP in LAMMPS, and an anneal on PET-MAD-S 1.6, 6 runs (100 atoms): 1,004 to 1,034 s each on 4 vCPUs (AMD EPYC).", "r²SCAN+rVV10 relaxation in VASP, 6 runs (100 atoms): 266 to 2,610 s each on 16 vCPUs (AMD EPYC, Intel Xeon).", "r²SCAN response to a field in VASP, 4 runs (100 atoms): 1,356 to 3,046 s each on 16 vCPUs (AMD EPYC, Intel Xeon).", "r²SCAN+rVV10 force constants in VASP, 4 runs (100 atoms): 561 to 1,032 s each on 16 vCPUs (AMD EPYC, Intel Xeon).", "r²SCAN+rVV10 elastic constants in VASP, 6 runs (100 atoms): 848 to 1,541 s each on 16 vCPUs (AMD EPYC, Intel Xeon).", "HSE06 levels in VASP, 4 runs (100 atoms): 138 to 234 s each on 16 vCPUs (AMD EPYC, Intel Xeon).", "r²SCAN optical spectrum in VASP, 4 runs (100 atoms): 399 to 1,259 s each on 16 vCPUs (AMD EPYC, Intel Xeon)."]}